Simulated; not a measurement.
{"formula": "CuNb4Se8", "space_group": "C2/m", "property": "one free layer's structure and bands, and the energy to peel it off the crystal", "method": {"name": "r²SCAN+rVV10", "program": "dft", "known_error": "In our tests its exfoliation energies lay within the wide scatter of measurements for three crystals and 35% under the one measurement for a fourth, and of gapless layers only graphene has been compared, whose work function it put 0.3 eV too low."}, "notes": ["The layer's values leave out spin–orbit coupling.", "The shortest contact between the crystal's layers is Se–Se.", "The layer was relaxed with about 14 Å of vacuum between its images, keeping its symmetry, and wasn't tested for distortions or unstable vibrations. Its cell is converged to about 0.3% by its stress, with any steps made between relaxations in fixed cells.", "The space group and the ground state are the bulk crystal's, as are the sizes of the errors in the later notes, though their warnings about the method hold for the layer too."], "caution": "The crystal's structure or ground state is in some doubt; see the notes after the results.", "values": {"exfoliation_energy_meV_per_Å2": 26.0, "exfoliation_energy_meV_per_atom": 42, "layer_band_gap_eV": 0.0, "layer_states_at_fermi_level_per_eV_per_atom": 0.47, "layer_work_function_eV": 5.7, "layer_magnetic_order": "none", "layer_thickness_between_outermost_nuclei_Å": 9.74, "layer_strain_when_freed_percent": 0.0, "layer_spacing_in_the_crystal_Å": 12.68, "shortest_contact_between_layers_Å": 3.57}, "structure": {"free_layer": {"layer_group_in_its_standard_setting": "p2/m11", "cell": {"a": 3.489, "b": 6.026, "gamma": 90.0}, "columns": ["element", "x", "y", "height_Å"], "atoms": [["Cu", 0.0, 0.0, 0.0], ["Nb", 0.5, 0.4823, -3.178], ["Nb", 0.0, 0.0091, -3.17], ["Nb", 0.0, 0.9909, 3.17], ["Nb", 0.5, 0.5177, 3.178], ["Se", 0.0, 0.3289, -4.872], ["Se", 0.5, 0.8271, -4.785], ["Se", 0.5, 0.8236, -1.551], ["Se", 0.0, 0.3385, -1.477], ["Se", 0.0, 0.6615, 1.477], ["Se", 0.5, 0.1764, 1.551], ["Se", 0.5, 0.1729, 4.785], ["Se", 0.0, 0.6711, 4.872]], "relaxed_in": "r²SCAN+rVV10"}, "bulk_crystal": {"cell": {"a": 26.045, "b": 3.489, "c": 6.026, "beta": 103.08}, "sites": [["Cu", "2a", 0, 0, 0], ["Nb", "4i", 0.1253, 0, 0.1136], ["Nb", "4i", 0.3745, 0, 0.3593], ["Se", "4i", 0.0583, 0, 0.7191], ["Se", "4i", 0.192, 0, 0.8588], ["Se", "4i", 0.3112, 0, 0.642], ["Se", "4i", 0.4388, 0, 0.7638]], "relaxed_in": "r²SCAN+rVV10", "starting_structure": "a calculated one from the Materials Project"}}, "ground_state": {"method": "r²SCAN+rVV10", "program": "dft", "energy_above_hull_meV_per_atom": 14, "magnetic_order": "none"}, "notes_on_the_results": {"notes": ["The remaining notes are on the crystal's structure and ground state.", "Another structure of this formula, one from our own calculations in space group Pm, lies 10 meV per atom below the crystal."]}, "run_times": {"this_property": ["r²SCAN+rVV10 single point, 13 runs (13 atoms): from 13 s (144 k-points, cell with vacuum) to 2.1 min (864 k-points) on 16 vCPUs, summing to 11 min.", "r²SCAN+rVV10 relaxation in a fixed cell, 3 runs (13 atoms, 144 k-points, cell with vacuum): from 22 s (4 steps) to 26 s (6 steps) on 16 vCPUs (AMD EPYC), summing to 72 s.", "r²SCAN+rVV10 single point with band energies (13 atoms, 144 k-points, bands at 157 k-points, cell with vacuum): 28 s on 16 vCPUs (AMD EPYC).", "Together these used 3.3 vCPU-hours."]}}